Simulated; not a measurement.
{"formula": "La2PdSi2", "space_group": "C2/m", "property": "Bader charges", "method": {"name": "r²SCAN, with Bader's analysis of the density", "program": "our DFT code", "known_error": "In our tests on over 100 crystals, our DFT code's and VASP's mean charges of an element differed by 0.01 e in the median, and by about 0.3 e at most, in perchlorates, where our DFT code's match a calculation with all the electrons."}, "notes": ["Sites are numbered by element in the order of the structure's list, and are given only where an element's atoms differ by 0.05 e or more.", "A Bader charge is not an oxidation state: in a salt it's usually smaller, and in an alloy it also counts how the atoms share the space.", "Our own script averages the atoms' charges, and gives any maximum of the density on a bond between two like atoms of a non-metal or metalloid to those atoms.", "Electrons between the atoms, as in an electride, count as an atom's unless the density has a maximum there."], "values": {"mean_charges_e": {"La": 1.47, "Pd": -1.06, "Si": -0.94}, "charges_of_unlike_sites_e": {"La1": 1.37, "La2": 1.57, "Si1": -0.72, "Si2": -1.15}, "mean_basin_volumes_Å3": {"La": 23.3, "Pd": 23.6, "Si": 24.6}}, "structure": {"cell": {"a": 11.094, "b": 4.367, "c": 11.123, "beta": 117.57}, "sites": [["La", "4i", 0.1028, 0, 0.3987], ["La", "4i", 0.2902, 0, 0.8556], ["Pd", "4i", 0.4426, 0, 0.1875], ["Si", "4i", 0.0359, 0, 0.9143], ["Si", "4i", 0.3945, 0, 0.3917]], "relaxed_in": "r²SCAN", "starting_structure": "a calculated one from the Alexandria database"}, "ground_state": {"method": "r²SCAN", "program": "our DFT code", "energy_above_hull_meV_per_atom": 8, "magnetic_order": "none"}, "run_times": {"this_property": ["Our DFT code, r²SCAN single point with Bader charges (10 atoms, 450 k-points): 17 s on 16 vCPUs (AMD EPYC)."]}}